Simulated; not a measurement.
{"material": "amorphous Ge₃₁Sb₁₆Se₅₃", "nominal_atomic_percent": {"Ge": 31.0, "Sb": 16.0, "Se": 53.0}, "how_its_cells_were_made": "A learned potential (a NEP) cooled 6 melts of about 100 atoms (starting temperature 1200 K) at 0.7 K/ps, under 0.3 GPa, and another, PET-MAD, annealed them. VASP, in r²SCAN+rVV10 without spin, then relaxed each glass's atoms and volume at 0 K. The melts were cooled under a load, which was chosen to bring six trial glasses near their measured densities. So fast a quench leaves more disorder than a real glass has, and the composition may really crystallise or unmix.", "cells": 6, "density": {"method": "The volume that VASP's r²SCAN+rVV10 gave after the learned potential's quench.", "known_error": "It was about 4% under the measured density in 32 chalcogenide glasses and films.", "g_per_cm3": 4.92}, "thermal_conductivity": {"method": "Calculated by the harmonic theory of Allen and Feldman, in r²SCAN+rVV10 without spin, by our plane-wave PAW DFT code. That relaxed each cell's atoms again at its volume, to 0.003 eV/Å, and found its force constants by perturbation theory, at 300 eV and Γ. They were interpolated to 4×4×4 wavevectors, with the long-ranged forces of the Born charges. A mode's diffusivity sums its couplings to the others by the heat flux, and we gave that sum's delta function a Gaussian's standard deviation of 0.38 to 0.39 meV, which is four spacings of the lower half of the modes. The modes have Bose–Einstein statistics, and the structure is frozen at every temperature. Anharmonicity, the long free paths of sound waves, any electrons' heat and a film's interfaces are left out.", "known_error": "It usually reads low, and it failed its check on changes. For about 35 chalcogenide glasses and films at room temperature, it gave a median of about 0.75 of the measured value, and 0.6 to 1.15 for eight in ten. Most bulk selenides read about 0.7, as did Ge₂Sb₂Te₅, the best-measured film, while one laboratory's films and two Te-rich glasses mostly read high. It followed the changes among bulk Ge–Ga–Se glasses, but among like tellurides it did worse than assuming none. Other temperatures are unchecked, and many such glasses soften or crystallise below 600 K.", "numerical_tests": "In tests on about ten chalcogenide cells, another k-point moved the value at 300 K by up to 4%, and the recommended 500 eV by about 1% at most. Leaving out the Born charges' forces lowered it by 2 to 6%. VASP's force constants, with our own sum, gave 7% more in one cell. Twice the atoms moved GeSe₂'s by −1 ± 3%.", "cautions": ["Some of these results are doubtful; see the notes after them."], "at_300_k_w_per_m_k": 0.182, "its_standard_error_over_the_cells": 0.003, "by_cell_at_300_k_w_per_m_k": {"1": 0.169, "2": 0.18, "3": 0.188, "4": 0.191, "5": 0.18, "6": 0.181}, "thermal_diffusivity_at_300_k_mm2_per_s": 0.13, "by_temperature_w_per_m_k": {"100 K": 0.163, "150 K": 0.174, "200 K": 0.178, "250 K": 0.18, "300 K": 0.182, "400 K": 0.183, "500 K": 0.183, "600 K": 0.184}, "notes_on_the_results": {"cautions": ["In cells 2 and 4, some interpolated modes away from Γ are imaginary, and are left out."]}}, "minimum_thermal_conductivity": {"method": "Cahill and Pohl's formula, for comparison, with the speeds of sound from Voigt's averages of VASP's r²SCAN+rVV10 elastic constants. For those a learned potential proposed how the ions follow a strain.", "known_error": "It reads high. For about 35 chalcogenides, the value at 300 K was a median 1.3 times the measured one, and 1.1 to 2.1 for eight in ten. Such cells' Young's moduli average about 14% under the measured ones, so the speeds are probably a little low.", "longitudinal_and_transverse_speeds_km_per_s": [2.54, 1.36], "at_300_k_w_per_m_k": 0.31, "at_high_temperature_w_per_m_k": 0.32}, "thermodynamics": {"method": "Our harmonic sums over the same r²SCAN+rVV10 modes of our DFT code, at constant volume.", "known_error": "They weren't checked against measurements. They leave out anharmonicity, expansion, the glass transition and the configurational entropy.", "heat_capacity_j_per_g_k": {"100 K": 0.215, "150 K": 0.253, "200 K": 0.27, "250 K": 0.279, "300 K": 0.284, "400 K": 0.29, "500 K": 0.293, "600 K": 0.294}, "vibrational_entropy_at_300_k_j_per_k_and_mole_of_atoms": 41.8, "zero_point_energy_mev_per_atom": 24.8}, "vibrations": {"method": "Our sums over the same harmonic r²SCAN+rVV10 modes and Allen–Feldman diffusivities of our DFT code, with the cells pooled. A participation ratio is 1 where all atoms share a mode's energy equally.", "known_error": "They weren't checked against measurements. In four cells of various glasses, VASP's wavenumbers agreed within about 5 cm⁻¹ (root mean square). So small a cell describes the lowest band poorly, and overstates a localised mode's participation ratio.", "columns": ["per cent of the modes", "their mean diffusivity in mm²/s", "per cent of the conductivity at 300 K", "their mean participation ratio at Γ", "per cent of the infrared intensity at Γ, by the Born charges of every cell"], "by_wavenumber_per_cm": {"0 to 20": [1.8, 0.624, 9.0, 0.33, 0.4], "20 to 40": [7.6, 0.33, 20.2, 0.46, 2.5], "40 to 60": [10.9, 0.235, 20.5, 0.48, 4.3], "60 to 80": [11.8, 0.175, 16.5, 0.47, 5.6], "80 to 100": [10.8, 0.137, 11.8, 0.45, 7.0], "100 to 120": [8.5, 0.1, 6.7, 0.38, 6.6], "120 to 140": [5.5, 0.068, 2.9, 0.24, 6.9], "140 to 160": [4.9, 0.049, 1.9, 0.17, 8.1], "160 to 180": [6.6, 0.053, 2.7, 0.2, 13.7], "180 to 200": [8.1, 0.057, 3.5, 0.23, 13.3], "200 to 220": [7.6, 0.043, 2.4, 0.2, 8.5], "220 to 240": [4.4, 0.021, 0.7, 0.1, 5.4], "240 to 260": [3.9, 0.021, 0.6, 0.1, 7.3], "260 to 280": [4.5, 0.016, 0.5, 0.08, 6.1], "280 to 300": [2.3, 0.009, 0.1, 0.05, 3.2], "300 to 320": [0.7, 0.004, 0.0, 0.03, 1.2]}}, "dielectric_response": {"method": "Perturbation theory in r²SCAN+rVV10 by our DFT code, on one shifted k-point, with the ions' part from the harmonic modes at Γ. One soft mode can dominate that part in a cell, so these are medians over every cell.", "known_error": "These weren't checked against measurements, and defect levels in a quenched cell's gap can inflate them. In 99 chalcogenide cells the electronic constant was a median 6% above that of a method in VASP, and the static one 9%. In cells 2, 3, 5 and 6, the program warned that the k-points may be too few for this response.", "electronic_dielectric_constant": 11.2, "static_dielectric_constant": 27.2, "mean_born_charges_e": {"Ge": 2.24, "Sb": 2.5, "Se": -2.05}}, "run_times": ["r²SCAN+rVV10 relaxation, perturbation theory with a field and Allen–Feldman sums in our DFT code, 6 runs (100 atoms): 913 to 1,541 s each on 16 vCPUs (AMD EPYC)."]}